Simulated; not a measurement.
{"material": "amorphous SiO₂/largely crystalline HfO₂ with an oxide layer of 75% Lu and 25% Be", "family": "dipole layers between amorphous silica and largely crystalline hafnia", "design": {"dopant": "Lu", "codopant": "Be", "share": 25}, "added_cations_1e14_per_cm2": {"Be": 1.81, "Lu": 5.44}, "method": "Learned potentials made this structure. NEP89 quenched the two films, and PET-MAD relaxed them, and then, with every mass set to 25 u, melted the middle of the stack at 5000 K, held it at 3200 K for 4.5 ps, cooled it to 1400 K in 9 ps and then to 100 K, and relaxed it. r²SCAN at 500 eV (PAW, Γ point, dipole correction) then relaxed it for up to 12 steps, towards 0.12 eV/Å. Atoms tagged 0 stayed where the potentials put them, and those tagged 2 moved as one body. The undoped stacks' and crystalline oxides' values were calculated beforehand in the DFT code, with the same PAW files. A threshold shift is the vacuum step of a blank, which is the same stack with a layer of HfO₂, less this stack's.", "check_against_measurements": "This method missed its check: for six elements, differences between mean shifts were 0.32 V off, where 0.25 was allowed and predicting no change gives 0.44. That supports a large change's direction, and not its size. The other quantities are unchecked. No measured shift was compared for Be. No measured shift was compared for Lu.", "limits": "There is no silicon channel, gate metal or fixed charge, and the layer was put at the interface by hand. The potentials have no explicit long-range electrostatics. PET-MAD's energies favour large dipoles more than r²SCAN's do, so it probably exaggerates differences between layers. The slab's free faces can set its gap. The melt's height is fixed by an assumed volume for each oxide, which the added thickness mostly repeats.", "note": "This is one small glass. Its step scatters from glass to glass by 0.6 to 1.2 V, depending on the layer, so only the mean of many is a prediction. A state's shares are as the DFT code divides it among the atoms, and another division would give other shares.", "zero_of_the_shifts": "The blank only adds HfO₂ to HfO₂, which should shift nothing, yet its vacuum step lies 0.26 ± 0.05 V from that of the stack with no layer, for an unknown cause. So the zero of these shifts is unsure by about that much, and those from the blank were mostly more negative than the measured ones. This layer's mean shift is negative from the blank and positive from the stack with no layer, so the calculation doesn't show which way it moves a threshold.", "threshold_shift_of_all_cells_V": {"mean": -0.246, "standard_error": 0.077, "cells": 128, "mean_from_the_stack_with_no_layer": 0.019}, "r2SCAN": {"vacuum_step_hafnia_less_silica_eV": -0.934, "slab_gap_eV": 4.424, "highest_filled_state_shares": {"Si": 0.0, "O": 0.96, "Hf": 0.04, "Be": 0.0, "Lu": 0.0}, "lowest_empty_state_shares": {"Si": 0.0, "O": 0.39, "Hf": 0.6, "Be": 0.0, "Lu": 0.0}, "threshold_shift_V": -0.979, "largest_force_left_eV_per_angstrom": 0.04, "dopants": {"Be": {"effective_coordination_number": 3.42, "oxygen_bond_angstrom": 1.619, "share_of_its_oxygens_on_Si": 0.57, "share_of_its_oxygens_on_Hf": 0.14}, "Lu": {"effective_coordination_number": 4.79, "oxygen_bond_angstrom": 2.175, "share_of_its_oxygens_on_Si": 0.59, "share_of_its_oxygens_on_Hf": 0.36}}, "Si_O_Si_bridges": 39, "oxygens_on_one_Si": 17, "O_O_bonds": 0}, "structure_from_the_learned_potentials": {"cell_angstrom": [10.5, 10.5, 29.0], "elements": "Si Si O O O O Si Si O Si Si Si O O Si O O O O O Si Si Si O Si Si O O Si Si O Si O O O O O Si Si O O O O O O O O O O O Si O Si O O O Si O O O Si O O O O O O O O Si Si O O O O O O O O Hf Hf O Hf Hf O O Hf O O Hf Hf O O O Hf O O O O O O O Hf O O Hf Hf Hf Hf O O Hf Hf O O O Hf Hf O O O O O O Hf O O Hf Hf O O O O Hf O O Hf O O O Hf O Hf O O Be O O Lu Lu O Lu O O Lu O O O Be O Lu Lu O", "tags": "0101000101110111110101010110000011101111000110111011010110100001100110101222221122222221122112121212111111122221122122211121221212122111112211111111111111111111111", "positions_angstrom": [[0.085, 1.847, 6.465], [1.175, 8.322, 9.562], [5.733, 1.923, 9.127], [9.717, 0.691, 11.8], [9.48, 2.924, 5.834], [9.494, 8.159, 6.405], [8.336, 3.964, 6.46], [0.221, 9.007, 16.35], [6.788, 7.422, 6.175], [0.569, 5.369, 12.922], [5.615, 1.212, 10.639], [6.055, 6.332, 14.641], [6.843, 3.628, 5.886], [0.769, 7.792, 15.353], [3.276, 9.847, 11.581], [1.656, 6.286, 12.262], [8.536, 9.406, 10.1], [8.557, 7.946, 13.423], [8.656, 5.58, 6.356], [3.437, 1.79, 14.758], [0.212, 9.227, 6.756], [9.407, 3.882, 11.773], [4.4, 2.756, 8.732], [8.174, 3.183, 12.432], [8.275, 7.118, 6.837], [8.726, 7.82, 9.877], [9.392, 5.58, 12.362], [4.267, 8.167, 5.394], [3.259, 9.254, 6.144], [3.869, 7.798, 8.512], [1.657, 8.867, 6.032], [5.261, 3.991, 6.147], [5.271, 2.381, 11.795], [7.858, 7.022, 10.995], [0.726, 8.362, 17.788], [4.216, 2.88, 5.522], [2.058, 9.113, 10.721], [3.98, 3.456, 11.616], [8.1, 6.704, 12.564], [3.589, 3.231, 10.041], [1.594, 2.156, 5.916], [10.28, 0.24, 6.269], [2.362, 7.375, 8.94], [4.623, 7.766, 9.909], [5.844, 7.942, 14.552], [8.092, 7.309, 8.457], [8.574, 1.438, 9.507], [0.398, 3.823, 12.42], [4.388, 4.957, 11.874], [3.715, 9.208, 7.714], [2.345, 1.663, 13.537], [6.892, 5.812, 15.911], [5.203, 6.975, 6.073], [6.839, 5.912, 13.248], [8.313, 3.641, 8.041], [6.992, 0.633, 11.301], [8.57, 0.394, 10.735], [0.012, 2.103, 8.066], [10.35, 7.52, 10.1], [4.516, 6.73, 7.512], [3.172, 1.799, 6.193], [5.078, 5.465, 5.447], [3.427, 1.845, 7.804], [9.604, 5.959, 16.729], [9.652, 3.732, 10.187], [3.462, 0.288, 5.636], [4.916, 3.97, 7.759], [3.747, 9.292, 15.067], [4.372, 0.164, 10.667], [9.313, 2.744, 8.935], [0.403, 6.228, 15.887], [0.502, 9.185, 8.374], [6.028, 9.659, 19.38], [4.305, 4.245, 21.794], [1.829, 2.49, 23.551], [4.638, 5.995, 23.605], [9.888, 2.488, 23.606], [1.829, 5.992, 23.552], [3.47, 5.641, 19.817], [7.656, 6.165, 17.712], [3.195, 9.492, 22.078], [7.078, 9.494, 23.55], [5.783, 7.741, 23.18], [0.531, 4.237, 23.181], [4.305, 0.743, 21.795], [1.777, 7.743, 21.593], [0.53, 7.739, 23.18], [1.847, 5.967, 16.676], [1.063, 1.013, 18.43], [0.534, 0.738, 23.181], [8.446, 9.491, 22.078], [9.184, 2.481, 20.11], [6.045, 5.976, 19.17], [9.558, 0.74, 21.793], [0.736, 1.97, 16.588], [7.028, 7.738, 21.593], [1.162, 10.324, 16.273], [1.829, 9.49, 23.551], [3.74, 2.565, 20.01], [7.079, 5.994, 23.553], [8.769, 9.525, 19.991], [3.544, 9.544, 19.961], [5.04, 4.235, 19.577], [5.828, 10.463, 13.959], [6.059, 2.347, 18.785], [10.239, 7.668, 19.608], [9.653, 4.304, 19.453], [3.194, 5.994, 22.079], [5.78, 0.741, 23.181], [4.637, 9.491, 23.605], [7.075, 2.49, 23.55], [2.185, 9.756, 18.446], [7.663, 9.491, 18.138], [9.888, 5.989, 23.603], [1.778, 4.242, 21.595], [2.172, 3.342, 16.46], [8.444, 2.488, 22.079], [8.445, 5.989, 22.078], [4.635, 2.495, 23.607], [4.185, 4.31, 17.763], [8.671, 0.806, 18.232], [4.508, 5.74, 14.888], [9.555, 4.237, 21.795], [3.808, 0.542, 17.847], [3.195, 2.494, 22.078], [7.027, 0.741, 21.594], [6.101, 2.562, 15.61], [5.78, 4.243, 23.182], [7.582, 2.234, 17.185], [7.025, 4.243, 21.595], [8.057, 4.132, 18.144], [1.778, 0.744, 21.594], [9.556, 7.74, 21.791], [5.019, 7.842, 19.161], [8.751, 6.043, 19.99], [8.739, 7.78, 18.276], [4.828, 0.885, 19.528], [0.593, 3.503, 18.333], [4.306, 7.743, 21.792], [9.888, 9.489, 23.605], [10.04, 0.656, 19.715], [0.705, 5.889, 19.311], [2.152, 4.768, 18.273], [3.545, 8.065, 17.818], [2.818, 2.961, 12.628], [4.841, 9.118, 13.885], [0.497, 5.372, 14.521], [9.362, 2.452, 16.298], [7.686, 9.423, 14.67], [3.581, 6.802, 11.451], [6.332, 7.908, 17.604], [6.891, 1.878, 13.53], [0.8, 1.592, 14.098], [0.776, 9.46, 19.93], [3.322, 7.445, 15.81], [2.573, 0.375, 12.586], [8.567, 0.752, 14.058], [4.028, 8.69, 12.482], [9.915, 1.035, 13.318], [6.784, 0.192, 16.67], [4.752, 0.451, 15.855], [4.14, 3.709, 15.725], [9.143, 9.269, 16.254]]}, "structure_after_r2SCAN": {"cell_angstrom": [10.5, 10.5, 29.0], "elements": "Si Si O O O O Si Si O Si Si Si O O Si O O O O O Si Si Si O Si Si O O Si Si O Si O O O O O Si Si O O O O O O O O O O O Si O Si O O O Si O O O Si O O O O O O O O Si Si O O O O O O O O Hf Hf O Hf Hf O O Hf O O Hf Hf O O O Hf O O O O O O O Hf O O Hf Hf Hf Hf O O Hf Hf O O O Hf Hf O O O O O O Hf O O Hf Hf O O O O Hf O O Hf O O O Hf O Hf O O Be O O Lu Lu O Lu O O Lu O O O Be O Lu Lu O", "tags": "0101000101110111110101010110000011101111000110111011010110100001100110101222221122222221122112121212111111122221122122211121221212122111112211111111111111111111111", "positions_angstrom": [[0.085, 1.847, 6.465], [1.179, 8.319, 9.558], [5.733, 1.923, 9.127], [9.775, 0.69, 11.721], [9.48, 2.924, 5.834], [9.494, 8.159, 6.405], [8.336, 3.964, 6.46], [0.276, 8.978, 16.189], [6.788, 7.422, 6.175], [0.657, 5.327, 12.811], [5.638, 1.182, 10.612], [6.102, 6.29, 14.523], [6.843, 3.628, 5.886], [0.823, 7.76, 15.197], [3.288, 9.855, 11.528], [1.734, 6.241, 12.126], [8.556, 9.402, 10.065], [8.665, 7.879, 13.398], [8.656, 5.58, 6.356], [3.461, 1.732, 14.707], [0.212, 9.227, 6.756], [9.465, 3.86, 11.73], [4.4, 2.756, 8.732], [8.239, 3.151, 12.382], [8.275, 7.118, 6.837], [8.744, 7.815, 9.864], [9.473, 5.547, 12.29], [4.267, 8.167, 5.394], [3.259, 9.254, 6.144], [3.869, 7.798, 8.512], [1.657, 8.867, 6.032], [5.261, 3.991, 6.147], [5.291, 2.345, 11.772], [7.882, 7.015, 10.976], [0.775, 8.329, 17.625], [4.216, 2.88, 5.522], [2.054, 9.149, 10.684], [4.039, 3.454, 11.596], [8.187, 6.662, 12.521], [3.583, 3.218, 10.042], [1.594, 2.156, 5.916], [10.28, 0.24, 6.269], [2.362, 7.375, 8.94], [4.654, 7.781, 9.887], [5.908, 7.897, 14.404], [8.092, 7.309, 8.457], [8.557, 1.441, 9.48], [0.477, 3.783, 12.321], [4.519, 4.938, 11.808], [3.715, 9.208, 7.714], [2.382, 1.684, 13.482], [6.882, 5.738, 15.811], [5.203, 6.975, 6.073], [6.933, 5.843, 13.173], [8.313, 3.641, 8.041], [7.022, 0.617, 11.27], [8.596, 0.388, 10.694], [0.012, 2.103, 8.066], [10.362, 7.506, 10.089], [4.516, 6.73, 7.512], [3.172, 1.799, 6.193], [5.078, 5.465, 5.447], [3.427, 1.845, 7.804], [9.645, 5.912, 16.556], [9.687, 3.746, 10.144], [3.462, 0.288, 5.636], [4.916, 3.97, 7.759], [3.816, 9.255, 14.992], [4.407, 0.131, 10.612], [9.313, 2.744, 8.935], [0.466, 6.202, 15.754], [0.502, 9.185, 8.374], [6.076, 9.607, 19.23], [4.338, 4.183, 21.624], [1.862, 2.427, 23.382], [4.67, 5.932, 23.436], [9.92, 2.425, 23.436], [1.862, 5.93, 23.382], [3.519, 5.583, 19.666], [7.709, 6.11, 17.589], [3.228, 9.429, 21.909], [7.11, 9.431, 23.38], [5.816, 7.678, 23.01], [0.564, 4.175, 23.011], [4.338, 0.68, 21.625], [1.81, 7.68, 21.423], [0.563, 7.676, 23.01], [1.893, 5.954, 16.568], [1.114, 0.966, 18.288], [0.566, 0.676, 23.012], [8.478, 9.428, 21.908], [9.234, 2.42, 19.944], [6.09, 5.921, 19.045], [9.59, 0.677, 21.624], [0.792, 1.956, 16.459], [7.061, 7.676, 21.423], [1.197, 10.306, 16.107], [1.862, 9.428, 23.382], [3.789, 2.513, 19.85], [7.112, 5.931, 23.383], [8.821, 9.462, 19.833], [3.59, 9.494, 19.815], [5.104, 4.172, 19.424], [5.864, 10.427, 13.844], [6.12, 2.286, 18.659], [10.295, 7.612, 19.448], [9.702, 4.241, 19.297], [3.227, 5.932, 21.909], [5.813, 0.678, 23.011], [4.67, 9.428, 23.436], [7.108, 2.428, 23.38], [2.232, 9.711, 18.303], [7.714, 9.427, 17.997], [9.921, 5.926, 23.434], [1.81, 4.179, 21.426], [2.218, 3.346, 16.321], [8.477, 2.426, 21.91], [8.478, 5.927, 21.908], [4.668, 2.432, 23.437], [4.259, 4.274, 17.606], [8.712, 0.746, 18.089], [4.54, 5.722, 14.712], [9.588, 4.174, 21.625], [3.854, 0.5, 17.724], [3.228, 2.431, 21.908], [7.06, 0.678, 21.424], [6.14, 2.513, 15.494], [5.813, 4.18, 23.012], [7.647, 2.181, 17.051], [7.058, 4.18, 21.426], [8.104, 4.071, 18.001], [1.81, 0.681, 21.424], [9.589, 7.678, 21.622], [5.072, 7.789, 19.026], [8.796, 5.979, 19.821], [8.796, 7.722, 18.123], [4.882, 0.828, 19.401], [0.656, 3.442, 18.2], [4.339, 7.68, 21.622], [9.92, 9.426, 23.435], [10.087, 0.598, 19.558], [0.748, 5.838, 19.148], [2.206, 4.717, 18.136], [3.601, 8.022, 17.693], [2.899, 3.035, 12.667], [4.892, 9.103, 13.801], [0.624, 5.327, 14.403], [9.418, 2.425, 16.18], [7.728, 9.394, 14.563], [3.681, 6.79, 11.443], [6.382, 7.841, 17.469], [6.93, 1.845, 13.45], [0.833, 1.611, 14.016], [0.83, 9.403, 19.781], [3.375, 7.406, 15.696], [2.603, 0.438, 12.485], [8.615, 0.718, 13.963], [4.026, 8.707, 12.439], [9.958, 1.03, 13.239], [6.849, 0.12, 16.516], [4.805, 0.416, 15.765], [4.194, 3.689, 15.58], [9.195, 9.217, 16.122]]}, "run_times": ["melt and quench of 2 cells with the learned potential PET-MAD, 64 runs (163 atoms): 2,660 to 5,688 s each on 4 vCPUs (AMD EPYC, Intel Xeon).", "r²SCAN relaxation, 128 runs (163 atoms): 134 to 571 s each on 16 vCPUs (AMD EPYC, Intel Xeon).", "HSE06 single point, 4 runs (163 atoms): 427 to 854 s each on 16 vCPUs (AMD EPYC, Intel Xeon)."]}